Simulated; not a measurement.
{"formula": "Sn(SCN)F", "space_group": "Pnma", "property": "surface energy and band edges", "of": {"face": "(0 0 1)", "termination": "S, with SnC at 1.14 Å beneath it as cut"}, "method": {"name": "r²SCAN+rVV10 on a slab, with HSE06 for the band edges that are marked so", "program": "dft", "known_error": "In our tests on ten faces, ionisation energies were on average 0.4 eV off in HSE06 and 0.8 in r²SCAN, and up to 1.1 and 1.7 too low (MgO), and seven faces' affinities 0.3 and 0.4 eV off on average, and up to 0.9 and 1.2; the surface energy is untested."}, "notes": ["Layers, chains or molecules can stay where the learned potential left them, with forces under the limit, so the outer atoms' moves are unsure.", "The cut breaks no bond between nearest neighbours.", "The slab is bare and stoichiometric. A learned potential (PET-OMat) chose its cut and starting positions, from which r²SCAN+rVV10 relaxed it, with its middle held. A reconstruction may have been missed.", "The values leave out spin–orbit coupling.", "The remaining notes are on the crystal's structure and ground state.", "The gap in r²SCAN+rVV10 is typically 20 to 30% too narrow, by our tests."], "structure": {"cell": {"a": 7.601, "b": 4.292, "c": 11.903}, "sites": [["Sn", "4c", 0.1329, 0.25, 0.1013], ["C", "4c", 0.4314, 0.25, 0.8929], ["N", "4c", 0.3145, 0.25, 0.9575], ["S", "4c", 0.0862, 0.25, 0.7002], ["F", "4c", 0.4215, 0.25, 0.5272]], "relaxed_in": "r²SCAN+rVV10", "starting_structure": "a calculated one from the Materials Project", "slab": {"atoms": 40, "thickness_A": 23.8, "surface_cell": {"a": 4.29, "b": 7.6, "gamma": 90.0}}}, "values": {"surface_energy_J_per_m2": 0.14, "ionisation_energy_eV": 5.9, "electron_affinity_eV": 2.94, "ionisation_energy_hse06_eV": 6.21, "electron_affinity_hse06_eV": 2.65, "gap_at_face_eV": 2.96, "tensile_surface_stress_averaged_over_directions_N_per_m": 0.2, "outer_atoms_move_out_from_slab_middle_A": {"S": -0.01}}, "ground_state": {"method": "r²SCAN+rVV10", "program": "dft", "energy_above_hull_meV_per_atom": 247, "magnetic_order": "none"}, "run_times": {"this_property": ["The learned potential PET-OMat, first guess at the structure, which DFT may not use (20 atoms): 9 s on 4 vCPUs (Intel Xeon).", "The learned potential PET-OMat, screening and relaxations of candidate slabs, 3 runs (at most 128 atoms): from 2.0 min (1 face) to 9.6 min (13 faces) on 16 vCPUs (AMD EPYC), summing to 14 min.", "r²SCAN+rVV10 relaxation in a fixed cell (20 atoms, 12 k-points, cell with vacuum, 7 steps): 49 s on 4 vCPUs (Intel Xeon 6975P-C).", "r²SCAN+rVV10 relaxation in a fixed cell, 9 runs (cell with vacuum): from 17 s (40 atoms, 12 k-points, 7 steps) to 2.1 min (100 atoms, 6 k-points, 8 steps) on 16 vCPUs, summing to 11 min.", "r²SCAN+rVV10 single point, 5 runs (20 atoms): from 12 s (45 k-points) to 21 s (15 k-points, cell with vacuum) on 4 vCPUs (Intel Xeon), summing to 87 s.", "r²SCAN+rVV10 single point, 13 runs (cell with vacuum): from 9 s (60 atoms, 2 k-points) to 49 s (100 atoms, 6 k-points) on 16 vCPUs, summing to 5.3 min.", "r²SCAN+rVV10 single point with band energies, 5 runs (cell with vacuum): from 40 s to 1.8 min (both of those: 100 atoms, 6 k-points, bands at 14 k-points) on 16 vCPUs, summing to 5.8 min.", "r²SCAN+rVV10 single point with band energies, 2 runs (20 atoms, 30 k-points, bands at 1 k-point): 13 to 14 s each on 4 vCPUs (Intel Xeon).", "HSE06 single point with band energies (20 atoms, 30 k-points, bands at 3 k-points): 31 s on 16 vCPUs (Intel Xeon).", "HSE06 single point, 5 runs (cell with vacuum): from 9 s (20 atoms, 6 k-points) to 94 s (60 atoms, 2 k-points) on 16 vCPUs, summing to 3.9 min.", "Together these used 11 vCPU-hours.", "These runs were for 5 cuts of its faces together."]}}